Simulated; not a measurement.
{"formula": "Sr2RhPt3Sn4", "space_group": "P-4m2", "property": "electric field gradients and quadrupole couplings", "method": {"name": "r²SCAN", "program": "dft", "known_error": "These runs use's own PAW data, which differ from the ground state's."}, "notes": ["The gradients are for atoms at rest. Vzz is the tensor's principal value of largest size. A coupling is the size of eQVzz/h, for the isotope's tabulated quadrupole moment Q (Stone, IAEA, INDC(NDS)-0833, 2021). A site's number counts its element's sites in the structure's order.", "Spin–orbit coupling is left out, which can move the gradients at and beside Pt and Sn. In our tests it moved some heavy elements' by next to nothing, and Bi's in Bi₂Se₃ by over half."], "caution": "Some of these results are doubtful; see the notes after them.", "structure": {"cell": {"a": 4.578, "c": 10.895}, "sites": [["Sr", "2g", 0, 0.5, 0.2458], ["Rh", "1a", 0, 0, 0], ["Pt", "1b", 0.5, 0.5, 0], ["Pt", "2g", 0, 0.5, 0.6316], ["Sn", "1c", 0.5, 0.5, 0.5], ["Sn", "1d", 0, 0, 0.5], ["Sn", "2g", 0, 0.5, 0.8758]], "relaxed_in": "r²SCAN", "starting_structure": "a calculated one from the Alexandria database"}, "values": {"sites": {"Sr": {"Vzz_1e21_V_per_m2": 1.54, "asymmetry": 0.05, "isotope": "87Sr", "quadrupole_coupling_size_MHz": 11.3, "highest_NQR_line_MHz": 1.89}, "Rh": {"Vzz_1e21_V_per_m2": 0.96, "asymmetry": 0.0}, "Pt1": {"Vzz_1e21_V_per_m2": 6.91, "asymmetry": 0.0, "Vzz_axis": "along c"}, "Pt2": {"Vzz_1e21_V_per_m2": -5.55, "asymmetry": 0.12, "Vzz_axis": "along c (towards a neighbouring Sn)"}, "Sn1": {"Vzz_1e21_V_per_m2": -11.5, "asymmetry": 0.0}, "Sn2": {"Vzz_1e21_V_per_m2": -12.0, "asymmetry": 0.0}, "Sn3": {"Vzz_1e21_V_per_m2": -4.18, "asymmetry": 0.55}}}, "ground_state": {"method": "r²SCAN", "program": "dft", "energy_above_hull_meV_per_atom": 14, "magnetic_order": "none"}, "notes_on_the_results": {"notes": ["At Pt1, a coarser mesh of k-points changes the gradient by 7%.", "By Löwdin's projections in the DFT code, Pt1's d orbitals hold 9.09 electrons, and dxy + dx²−y² − (dxz + dyz)/2 − dz² is −0.09, with z along the axis of Vzz; Pt2's d orbitals hold 9.09 electrons, and dxy + dx²−y² − (dxz + dyz)/2 − dz² is −0.06, with z along the axis of Vzz. These counts move charge from anions to cations, so they compare only between sites with like neighbours, and to about 0.03 electron. A positive imbalance makes Vzz more positive, but uneven p orbitals, which aren't counted, often outweigh it.", "The gradient at Pt1 and Pt2 is what is left of large parts that cancel.", "At Sr, Rh, Sn1, Sn2 and Sn3, a coarser mesh of k-points may change the gradient by up to a quarter, or by 0.04 × 10²¹ V/m² where it is small.", "We haven't compared a gradient at Pt1 and Pt2 with measurement, so the known error doesn't cover it."]}, "run_times": {"this_property": ["r²SCAN single point with electric field gradients (10 atoms, 1,690 k-points): 81 s on 4 vCPUs (Intel Xeon).", "r²SCAN single point with electric field gradients on a coarser k-mesh as a check (10 atoms, 784 k-points): 85 s on 4 vCPUs (Intel Xeon).", "r²SCAN single point (10 atoms, 384 k-points): 34 s on 4 vCPUs (AMD EPYC).", "Together these used 13 vCPU-minutes."]}}